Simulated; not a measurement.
{"formula": "BaNiScTe3", "space_group": "C2/m", "property": "magnetic ground state among collinear orders", "method": {"name": "r²SCAN+rVV10", "program": "dft", "known_error": "On metals of V to Ni other than oxides and halides in our tests, it told rightly whether a magnet has a net moment or is an antiferromagnet in 82 of 96, made strong magnets' net moments 14% too large on average, and gave moments to 13 of 22 that have no magnetic order. Its competing phases and elements may have used any of our builds. Put on one zero, their energies agreed within 0.13 meV per atom in nine of ten, but about one magnetic run in fifty ended in another state."}, "notes": ["The moments are spins alone, and a site's is that within a sphere whose radius is about 0.4 of its atom's shortest bond.", "A label such as Sc1 counts that element's sites, in the structure's order.", "The values with spin–orbit coupling rest on a further run, with no atom moved and the spins started along c. All the others leave it out.", "Plain r²SCAN's moments in the antiferromagnetic metals that we tested were about right where the measured ones are large, but 1 to 2 μB too high where those are about 2 μB or less. Plain r²SCAN also gives moments, small or large, to many metals that have no magnetic order."], "caution": "Some of these results are doubtful; see the notes after them.", "structure": {"cell": {"a": 14.667, "b": 4.284, "c": 10.89, "beta": 91.37}, "sites": [["Ba", "4i", 0.2507, 0, 0.2533], ["Ni", "4i", 0.4686, 0, 0.7631], ["Sc", "2a", 0, 0, 0], ["Sc", "2c", 0, 0, 0.5], ["Te", "4i", 0.0652, 0, 0.7508], ["Te", "4i", 0.3657, 0, 0.9477], ["Te", "4i", 0.3704, 0, 0.5593]], "relaxed_in": "r²SCAN+rVV10", "starting_structure": "a calculated one from the Alexandria database"}, "values": {"magnetic_order": "antiferromagnetic", "kind_of_order_is_decided_in_this_method": true, "net_moment_μB_per_formula_unit": 0.0, "site_moments_μB": {"Ni": [0.76, -0.76], "Sc1": [0.07, -0.07], "Te1": [0.03, -0.03]}, "with_spin_orbit": {"sizes_of_spin_moments_μB": {"Ni": 0.73}}, "without_it_on_the_same_k_points": {"sizes_of_spin_moments_μB": {"Ni": 0.75}}, "list_of_orders_from_another_structure_or_filling": [{"order": "the ground state's order (spins opposed in none of the Ni–Ni pairs at 4.29 Å, half at 5.58 Å and none at 7.56 Å)", "energy_meV_per_magnetic_atom": -8.2}, {"order": "spins opposed in none of the Ni–Ni pairs at 4.29 Å, half at 5.58 Å and all at 7.56 Å", "energy_meV_per_magnetic_atom": -4.4}, {"order": "parallel spins", "energy_meV_per_magnetic_atom": 0}, {"order": "spins opposed in none of the Ni–Ni pairs at 4.29 Å, none at 5.58 Å and all at 7.56 Å", "energy_meV_per_magnetic_atom": 1.9}, {"order": "spins opposed in all of the Ni–Ni pairs at 4.29 Å, all at 5.58 Å and half at 7.56 Å", "energy_meV_per_magnetic_atom": 28}]}, "ground_state": {"method": "r²SCAN+rVV10", "program": "dft", "energy_above_hull_meV_per_atom": 70}, "notes_on_the_results": {"notes": ["By their coarse meshes of k-points, the list's energies can be several meV off.", "The runs in the list of orders had another structure, spin state or filling of the orbitals than the ground state, so their energies don't measure the coupling of its spins.", "The crystal's relaxation began in space group Cmcm with 12 atoms in the primitive cell, and didn't keep that symmetry.", "Spins are parallel out to 5.22 Å, and opposed in all of the Ni–Ni pairs at 5.83 Å and in none at 6.75 Å. The spins form (001) layers 5.2 to 5.7 Å apart, two up and two down.", "This is the lowest state found from ten collinear starts. The list's distances and energies, per Ni, are from rougher runs with fewer k-points, on the structure to which parallel spins first relaxed. With the two compared states relaxed and with the full k-points, this state lies 9.3 meV per Ni below parallel spins. The list leaves out further states, from +20 up.", "Parallel spins gain 31 meV per Ni by a distortion that changes the crystal's symmetry, to which an opposed order led, and the comparison allows for that."]}}